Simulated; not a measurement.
{"formula": "Ti2VPd", "space_group": "P4/mmm", "property": "magnetic ground state among collinear orders", "method": {"name": "r²SCAN", "program": "dft", "known_error": "On metals of V to Ni other than oxides and halides in our tests, it told rightly whether a magnet has a net moment or is an antiferromagnet in 82 of 96, made strong magnets' net moments 14% too large on average, and gave moments to 13 of 22 that have no magnetic order. Its competing phases and elements may have used any of our builds. Put on one zero, their energies agreed within 0.13 meV per atom in nine of ten, but about one magnetic run in fifty ended in another state."}, "notes": ["The moments are spins alone, and a site's is that within a sphere whose radius is about 0.4 of its atom's shortest bond.", "Plain r²SCAN's moments in the antiferromagnetic metals that we tested were about right where the measured ones are large, but 1 to 2 μB too high where those are about 2 μB or less. Plain r²SCAN also gives moments, small or large, to many metals that have no magnetic order."], "caution": "Some of these results are doubtful; see the notes after them.", "structure": {"cell": {"a": 3.129, "c": 6.278}, "sites": [["Ti", "2g", 0, 0, 0.2406], ["V", "1c", 0.5, 0.5, 0], ["Pd", "1d", 0.5, 0.5, 0.5]], "relaxed_in": "r²SCAN", "starting_structure": "a calculated one from the Open Quantum Materials Database"}, "values": {"magnetic_order": "antiferromagnetic", "kind_of_order_is_decided_in_this_method": true, "net_moment_μB_per_formula_unit": 0.0, "site_moments_μB": {"Ti": [0.13, -0.13], "V": [1.28, -1.28]}, "list_of_orders": [{"order": "spins opposed in none of the V–V pairs at 3.12 Å, none at 4.41 Å and all at 6.33 Å", "energy_meV_per_magnetic_atom": -14.4}, {"order": "spins opposed in 1/4 of the V–V pairs at 3.12 Å, half at 4.41 Å and all at 6.33 Å", "energy_meV_per_magnetic_atom": -10.8}, {"order": "the ground state's order (spins opposed in half of the V–V pairs at 3.12 Å, half at 4.41 Å and none at 6.33 Å)", "energy_meV_per_magnetic_atom": -9.6}, {"order": "parallel spins", "energy_meV_per_magnetic_atom": 0}, {"order": "spins opposed in all of the V–V pairs at 3.12 Å, none at 4.41 Å and none at 6.33 Å", "energy_meV_per_magnetic_atom": 32}]}, "ground_state": {"method": "r²SCAN", "program": "dft", "energy_above_hull_meV_per_atom": 0}, "notes_on_the_results": {"notes": ["By their coarse meshes of k-points, the list's energies can be several meV off.", "Spins are opposed in half of the V–V pairs at 3.13 Å and in half at 4.43 Å. The spins form (110) layers 2.2 Å apart, two up and two down.", "This is the lowest state found from nine collinear starts. The list's distances and energies, per V, are from rougher runs with fewer k-points, on the structure relaxed from parallel spins. With the two compared states relaxed and with the full k-points, this state lies 16.6 meV per V below parallel spins. The order that is lowest in the list ends 2.1 meV per V above this one. The list leaves out further states, from +6.5 up.", "By our own fit to the orders' energies, the couplings compete. So a non-collinear order, which this search leaves out, may be lower.", "In its magnetic order, a distortion strains the crystal by up to 0.2% and shifts atoms by up to 0.04 Å, which is averaged out in the structure that is given."]}}